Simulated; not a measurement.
{"formula": "ZrTiNi", "space_group": "P4/nmm", "property": "electric field gradients and quadrupole couplings", "method": {"name": "r²SCAN", "program": "our DFT code", "known_error": "In our tests on 74 crystals, 83 quadrupole couplings of various elements lay typically 10% from the measured ones, and within 25% four times in five, though small ones can be far off."}, "notes": ["The gradients are for atoms at rest. Vzz is the tensor's principal value of largest size. A coupling is the size of eQVzz/h, for the isotope's tabulated quadrupole moment Q (Stone, IAEA, INDC(NDS)-0833, 2021).", "The gradient at Ni is less sure than the known error says. In our repeats of gradients over 0.3 × 10²¹ V/m² that passed our other checks, our DFT code's and VASP's sizes differed by over a quarter at 17 of 48 sites of Ni and 12 of 44 of Ir, against 4% of all others."], "caution": "Some of these results are doubtful; see the notes after them.", "structure": {"origin_choice": 2, "cell": {"a": 4.144, "c": 6.029}, "sites": [["Zr", "2c", 0.25, 0.25, 0.3774], ["Ti", "2a", 0.75, 0.25, 0], ["Ni", "2c", 0.25, 0.25, 0.7853]], "relaxed_in": "r²SCAN", "starting_structure": "a calculated one from the Alexandria database"}, "values": {"sites": {"Zr": {"Vzz_1e21_V_per_m2": -0.13, "asymmetry": 0.0, "isotope": "91Zr", "quadrupole_coupling_size_MHz": 0.571, "highest_NQR_line_MHz": 0.171}, "Ti": {"Vzz_1e21_V_per_m2": 2.2, "asymmetry": 0.0, "Vzz_axis": "along c", "isotope": "49Ti", "quadrupole_coupling_size_MHz": 13.2, "highest_NQR_line_MHz": 2.82}, "Ni": {"Vzz_1e21_V_per_m2": -0.07, "asymmetry": 0.0, "isotope": "61Ni", "quadrupole_coupling_size_MHz": 0.276, "highest_NQR_line_MHz": 0.138}}}, "ground_state": {"method": "r²SCAN", "program": "our DFT code", "energy_above_hull_meV_per_atom": 16, "magnetic_order": "none"}, "notes_on_the_results": {"notes": ["At Zr and Ni, a coarser mesh of k-points may change the gradient by up to a quarter, or by 0.04 × 10²¹ V/m² where it is small.", "The remaining notes are on the crystal's structure and ground state.", "The crystal lies 16 meV per atom above another structure of this formula, one built by analogy with a form of ZrNiSi, in space group Pnma."]}, "run_times": {"this_property": ["Our DFT code, r²SCAN single point with electric field gradients (6 atoms, 3,872 k-points): 12 s on 16 vCPUs (AMD EPYC).", "Our DFT code, r²SCAN single point with electric field gradients (6 atoms, 1,694 k-points): 21 s on 4 vCPUs (AMD EPYC).", "Together these used 4.6 vCPU-minutes."]}}